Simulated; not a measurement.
{"material": "amorphous Si₇₈H₁₆N₆ at 2.285 g/cm³", "family": "covalent amorphous films", "design": {"base": "Si", "second": "N", "second_percent": 6, "third": "H", "third_percent": 16, "fourth": null, "fourth_percent": 0, "packing": 99}, "nominal_atomic_percent": {"H": 16.0, "N": 6.0, "Si": 78.0}, "method": "One cell of this glass, which learned potentials quenched from the melt and DFT then relaxed. One cell's values scatter about the glass's. Springs hindered gas molecules from forming while it was hot, and where there is Si they also hinder any O from bonding to C or H. The density is an input. So fast a quench leaves far more dangling bonds than a real film has, and the composition may really crystallise or unmix. VASP then calculated the cells in r²SCAN+rVV10 at one k-point, without spin. A learned potential proposes how the ions follow a strain or a field, and directions in which it slides are pinned. That can leave one cell's modulus a fifth too high. The moduli are Voigt's averages, an upper bound. Neighbours are counted within 0.4 Å of the sum of their covalent radii but not across four-membered rings, and their means are over the atoms other than hydrogen. The mean bond length averages each kind of bond's median, and leaves out bonds to hydrogen. The formation energy is from the elements' crystals and molecules, with no correction. The electrons' responses are plain r²SCAN's. The spectrum is of independent electrons on a finer mesh, with the empty bands raised by HSE06's shift. The index is at 633 nm, from ε∞ in a finite field, with that spectrum's dispersion.", "check_against_measurements": {"summary": "Against measurements on deposited films, at their measured densities, this method's mean error, and its root-mean-square error in a change, were: Young's modulus 15% high and 31% (9 cases, and 4 with no value); index 31% high and 76% (10 cases, and 7 with no value); dielectric constant κ 4% low and 23% (13 cases, and 1 with no value). Over amorphous materials of all sorts, they were 1% high and 2% for 50 bond lengths, and 1% high and 13% for 53 coordination numbers. The index did no better than predicting no change. No formation energy or thermal conductivity was compared.", "properties": {"Young's modulus": {"bar": "missed, with an error in a change of 31%, against a bar of 22% and 143% for predicting no change", "least_change_taken_as_resolved": "37%"}, "dielectric constant κ": {"bar": "missed, with an error in a change of 23%, against a bar of 15% and 40% for predicting no change", "least_change_taken_as_resolved": "27%"}, "mean bond length": {"bar": "missed, with an error in a change of 2.7% among films, against a bar of 2% and 22% for predicting no change", "least_change_taken_as_resolved": "4%"}, "mean coordination number": {"bar": "missed, with an error in a change of 13% (15% among films), against a bar of 10% and 69% for predicting no change", "least_change_taken_as_resolved": "17%"}}, "failed": {"refractive index": "an error in a change of 76%, against a bar of 3.5% and 18% for predicting no change"}}, "atoms_in_the_cell": {"H": 17, "N": 7, "Si": 86}, "density_g_per_cm3": 2.285, "youngs_modulus_gpa": 97.557, "mean_coordination": 3.903, "mean_bond_length_angstrom": 2.29, "formation_energy_ev_per_atom": 0.127, "pressure_gpa": 1.539, "bulk_modulus_gpa": 72.121, "shear_modulus_gpa": 38.271, "hse06_gap_between_levels_at_gamma_ev": 0.667, "failures": ["It gave no response to a field. Its ε∞ was very uneven or far too large, as a level in the gap can make it, and is left out."], "structure_from_the_learned_potential": {"cubic_cell_side_angstrom": 12.252, "positions_angstrom": {"H": [[0.635, 4.899, 9.384], [3.636, 9.657, 7.295], [11.627, 5.77, 9.907], [1.638, 1.587, 7.366], [8.743, 11.452, 5.149], [5.425, 10.511, 5.383], [3.079, 0.107, 0.912], [11.38, 3.846, 8.83], [1.4, 2.242, 12.071], [3.292, 0.363, 7.901], [2.459, 4.528, 8.346], [3.908, 1.596, 6.813], [0.856, 2.86, 9.445], [12.118, 0.373, 3.18], [2.88, 3.015, 10.137], [6.565, 12.227, 3.97], [7.157, 0.306, 8.633]], "N": [[5.065, 11.34, 5.869], [0.365, 5.848, 9.648], [4.184, 1.079, 4.169], [3.837, 11.927, 8.408], [6.301, 1.715, 5.886], [6.161, 10.195, 8.122], [8.884, 10.565, 8.584]], "Si": [[0.597, 9.447, 3.297], [9.05, 2.437, 7.72], [2.575, 0.449, 4.406], [5.027, 10.298, 1.97], [5.581, 0.456, 4.962], [10.568, 9.537, 3.416], [5.517, 3.504, 8.753], [5.368, 7.547, 4.602], [7.831, 2.545, 5.661], [7.147, 9.448, 2.596], [12.243, 10.152, 7.223], [10.663, 2.921, 11.67], [8.579, 4.24, 11.431], [7.398, 8.668, 4.931], [2.061, 9.375, 6.595], [1.122, 1.352, 5.974], [0.907, 7.217, 2.709], [12.051, 1.895, 9.847], [10.209, 7.499, 0.151], [4.473, 4.859, 0.659], [3.395, 11.667, 10.084], [6.987, 7.474, 1.322], [6.918, 8.797, 7.32], [1.038, 12.232, 10.528], [1.433, 10.686, 1.532], [7.549, 4.885, 5.655], [3.107, 7.625, 2.142], [10.048, 11.589, 4.426], [10.883, 8.227, 7.044], [5.575, 7.067, 8.057], [9.005, 0.199, 11.2], [3.959, 9.157, 3.667], [10.094, 11.467, 9.427], [3.262, 9.423, 0.636], [12.165, 10.491, 9.534], [6.432, 3.629, 0.161], [1.287, 6.604, 11.134], [2.303, 10.381, 4.612], [4.208, 4.304, 5.411], [8.933, 7.648, 10.373], [4.541, 0.202, 1.204], [11.636, 4.09, 1.228], [6.111, 2.193, 10.598], [4.725, 10.843, 7.458], [5.121, 6.439, 2.238], [6.956, 5.234, 8.005], [10.329, 9.71, 0.99], [9.674, 7.914, 4.899], [10.587, 0.845, 0.552], [8.563, 2.458, 3.354], [0.882, 6.017, 4.723], [1.179, 8.623, 10.013], [9.716, 4.435, 2.611], [9.346, 0.465, 2.482], [8.723, 5.894, 1.015], [9.049, 8.844, 8.37], [12.181, 6.323, 0.739], [6.546, 3.087, 2.477], [9.575, 5.592, 4.645], [11.377, 4.794, 5.815], [5.02, 2.564, 6.72], [0.232, 3.042, 4.706], [10.769, 0.958, 8.063], [5.907, 4.88, 3.924], [8.792, 5.507, 9.432], [11.615, 12.121, 6.165], [8.333, 2.106, 10.009], [1.17, 2.564, 1.265], [0.506, 7.175, 8.281], [4.546, 1.942, 2.684], [3.044, 3.616, 2.07], [12.02, 11.269, 0.085], [1.986, 7.085, 6.474], [3.435, 4.207, 9.435], [3.543, 5.907, 11.031], [8.345, 10.923, 1.258], [3.311, 9.387, 10.527], [4.895, 7.691, 10.21], [2.229, 4.182, 4.205], [6.875, 8.363, 11.375], [7.034, 10.844, 11.372], [7.316, 11.126, 9.013], [4.187, 6.432, 6.334], [10.316, 4.4, 7.951], [5.249, 0.149, 11.29], [1.193, 0.581, 2.528]]}}, "structure_relaxed_by_dft": {"cubic_cell_side_angstrom": 12.252, "positions_angstrom": {"H": [[0.635, 4.9, 9.443], [4.339, 9.372, 6.92], [11.582, 5.735, 9.951], [1.594, 1.57, 7.37], [8.717, 11.434, 5.158], [5.246, 10.59, 5.145], [3.048, 0.101, 0.831], [11.368, 3.885, 8.856], [1.362, 2.163, 12.095], [3.486, 0.293, 7.776], [2.429, 4.483, 8.351], [3.876, 1.599, 6.8], [0.851, 2.948, 9.46], [12.125, 0.275, 3.183], [2.905, 2.997, 10.182], [6.639, 0.112, 3.873], [7.193, 0.324, 8.809]], "N": [[5.21, 11.381, 5.792], [0.322, 5.842, 9.7], [4.193, 1.057, 4.135], [3.926, 11.787, 8.291], [6.291, 1.773, 5.86], [6.283, 10.205, 8.099], [8.934, 10.556, 8.597]], "Si": [[0.659, 9.473, 3.324], [9.075, 2.445, 7.664], [2.599, 0.378, 4.444], [4.971, 10.33, 2.002], [5.646, 0.506, 4.901], [10.624, 9.573, 3.423], [5.5, 3.506, 8.743], [5.325, 7.585, 4.679], [7.834, 2.582, 5.645], [7.092, 9.468, 2.634], [12.094, 10.072, 7.135], [10.669, 2.961, 11.712], [8.584, 4.302, 11.47], [7.413, 8.66, 4.932], [2.064, 9.498, 7.01], [1.128, 1.322, 5.964], [0.882, 7.226, 2.767], [12.072, 1.947, 9.849], [10.215, 7.522, 0.167], [4.416, 4.849, 0.631], [3.438, 11.62, 9.963], [6.951, 7.482, 1.37], [6.971, 8.78, 7.328], [1.063, 12.219, 10.423], [1.447, 10.674, 1.517], [7.524, 4.923, 5.637], [3.096, 7.619, 2.198], [10.025, 11.61, 4.434], [10.8, 8.139, 7.052], [5.575, 7.083, 8.052], [9.003, 0.269, 11.157], [3.882, 9.188, 3.724], [10.125, 11.479, 9.446], [3.271, 9.387, 0.649], [12.159, 10.485, 9.433], [6.407, 3.649, 0.152], [1.233, 6.644, 11.163], [2.246, 10.307, 4.858], [4.118, 4.32, 5.427], [8.913, 7.632, 10.403], [4.51, 0.222, 1.138], [11.65, 4.091, 1.277], [6.139, 2.206, 10.589], [4.848, 10.717, 7.32], [5.087, 6.408, 2.239], [6.934, 5.236, 7.993], [10.33, 9.735, 0.998], [9.693, 7.899, 4.854], [10.57, 0.861, 0.552], [8.537, 2.482, 3.336], [0.876, 6.053, 4.787], [1.167, 8.631, 9.982], [9.711, 4.428, 2.622], [9.328, 0.488, 2.484], [8.73, 5.933, 1.052], [9.054, 8.818, 8.408], [12.17, 6.337, 0.805], [6.506, 3.106, 2.467], [9.579, 5.589, 4.657], [11.39, 4.768, 5.813], [4.983, 2.575, 6.706], [0.122, 2.945, 4.675], [10.791, 0.982, 8.081], [5.846, 4.87, 3.952], [8.779, 5.502, 9.417], [11.584, 12.113, 6.164], [8.354, 2.153, 9.946], [1.147, 2.5, 1.293], [0.476, 7.165, 8.272], [4.516, 1.938, 2.652], [2.999, 3.616, 2.088], [12.017, 11.285, 0.073], [1.957, 7.242, 6.477], [3.41, 4.199, 9.45], [3.498, 5.935, 11.019], [8.319, 10.919, 1.314], [3.296, 9.367, 10.511], [4.902, 7.692, 10.21], [2.125, 4.15, 4.24], [6.858, 8.384, 11.41], [7.09, 10.903, 11.42], [7.366, 11.098, 9.055], [4.118, 6.45, 6.372], [10.333, 4.42, 7.939], [5.25, 0.159, 11.226], [1.218, 0.509, 2.569]]}}, "run_times": ["melt and quenches on learned NEPs in LAMMPS, and an anneal on PET-MAD-S 1.6, 6 runs (110 to 117 atoms): 2,307 to 2,559 s each on 4 vCPUs (Intel Xeon).", "r²SCAN+rVV10 relaxation in VASP, 6 runs (110 to 117 atoms): 421 to 1,848 s each on 16 vCPUs (AMD EPYC).", "r²SCAN response to a field in VASP, 2 runs (110 to 117 atoms): 1,218 to 2,820 s each on 16 vCPUs (AMD EPYC, Intel Xeon).", "r²SCAN+rVV10 force constants in VASP, 2 runs (110 to 117 atoms): 552 to 840 s each on 16 vCPUs (AMD EPYC, Intel Xeon).", "r²SCAN+rVV10 elastic constants in VASP, 6 runs (110 to 117 atoms): 909 to 1,994 s each on 16 vCPUs (AMD EPYC, Intel Xeon).", "HSE06 levels in VASP, 4 runs (110 to 117 atoms): 107 to 155 s each on 16 vCPUs (AMD EPYC, Intel Xeon).", "r²SCAN optical spectrum in VASP, 4 runs (110 to 117 atoms): 605 to 855 s each on 16 vCPUs (AMD EPYC).", "r²SCAN response to a field in VASP, with no result, 2 runs: 103 to 109 s each on 16 vCPUs (AMD EPYC)."]}